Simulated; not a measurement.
{"formula": "AgCuCdSiTe4", "space_group": "I-4", "property": "point defect", "of": {"defect": "Sr on Ag's site"}, "method": {"name": "DD-RSH-CAM supercell at one k-point, with the atoms held where r²SCAN+rVV10 left them after a search in PBEsol, and corrected for its size", "program": "VASP 6.6.1, with our DFT code for the band gap and the permittivities, and pydefect 0.10.1 for the correction", "known_error": "Seventeen donors' levels were 0.19 eV from measured ones on average, but the six deeper than 0.1 eV were 0.4 off and the worst 1.7."}, "notes": ["Charges from +1 to −1 were calculated, in a supercell of 48 atoms whose images lie 11.5 Å apart. There, at one mean-value k-point, away from Γ, VASP relaxed nine defect structures with PBEsol, and then, with r²SCAN+rVV10, the best at each charge that the defect held. A relaxation stops, often at its first step in the second functional, once it is predicted to gain under 4 meV more in the first or 8 meV in the second, and that gain is counted. One that runs out of steps may have up to 50 meV left. The size correction (after Kumagai and Oba) uses a static permittivity of 11.9 to 12.7 by axis.", "Only the nearest neighbours are listed, so longer bonds may be left out.", "A shallow level's depth isn't the hybrid's own, since the model takes its mass and permittivity from the study in r²SCAN.", "The remaining notes are on the crystal's structure and ground state.", "r²SCAN+rVV10 puts Cu's and Ag's filled d levels too high, so such a compound's gap is typically 0.6 to 1.1 eV too narrow, and can close.", "With spin–orbit coupling a gap in r²SCAN+rVV10 is usually too narrow, so it needn't be nearer the real one than the gap without."], "caution": "Some of these results are doubtful; see the notes after them.", "values": {"host_band_gap_eV": 1.38, "stable_charges": [1, 0], "transition_levels": [{"charges": "+1/0", "above_valence_band_eV": 1.37, "below_conduction_band_eV": 0.01, "kind": "shallow donor"}]}, "structure": {"cell": {"a": 6.231, "c": 12.021}, "sites": [["Ag", "2a", 0, 0, 0], ["Cu", "2b", 0, 0, 0.5], ["Cd", "2c", 0, 0.5, 0.25], ["Si", "2d", 0, 0.5, 0.75], ["Te", "8g", 0.2151, 0.2581, 0.6214]], "relaxed_in": "r²SCAN+rVV10", "starting_structure": "a calculated one from the Open Quantum Materials Database"}, "ground_state": {"method": "r²SCAN+rVV10", "program": "our DFT code", "energy_above_hull_meV_per_atom": 12, "magnetic_order": "none"}, "notes_on_the_results": {"notes": ["VASP then ran DD-RSH-CAM on two of the defect's structures and on the perfect cell, with the atoms held. Those are the states that were stable in r²SCAN or might become so, and the hybrid hasn't tested any other charge. The valence-band top is the perfect cell's highest level, moved by r²SCAN's step from its k-point to the true top, and the gap of 1.4 eV is DD-RSH-CAM's by our DFT code. These values leave out spin–orbit coupling, which narrows the ground state's gap by 0.18 eV. DD-RSH-CAM's share of exact exchange falls from 100% at short range to 10% at long range, which is the inverse of the crystal's electronic permittivity, and is half way between at 0.4 Å. In our tests DD-RSH-CAM gives Cu₂O its measured gap, but makes those of CuCl, CuBr and CuI 0.5 to 0.8 eV too wide.", "As the Fermi level rises through the gap, the defect's charge goes from +1 to 0. (+1/0) is shallow: no deeper state of its electron was found, and a hydrogen-like model with a calculated band mass of 0.12 free-electron masses binds it by roughly 0.01 eV. No negative state was found to be stable in the gap.", "Counting from the valence-band top, the study from r²SCAN+rVV10's energies, in HSE06's gap of 1.2 eV, has (+1/0) shallow, about 0.01 eV from the conduction-band bottom by a hydrogen-like model.", "At a charge of +1, it has 4 Te at 3.05 to 3.59 Å, 1 Cu at 3.34 Å, 1 Si at 3.51 Å and 1 Cd at 3.58 Å, where Ag had 4 Te at 2.75 Å, and lies 1.3 Å off the site.", "At a charge of −1 the extra electrons spread widely from each of the search's usual starting structures that settled in PBEsol, whose conduction band lies too low. So four distorted starting structures were relaxed again at a k-point where that band lies 0.24 eV higher. The lowest structure that kept those electrons localised gave no such state back at the usual k-point, with its atoms held. A DX centre isn't ruled out."]}, "run_times": {"this_property": ["Our DFT code, r²SCAN DFPT permittivity and Born charges with their ground state (8 atoms, 200 k-points, further k-points of its own for the field's response): 80 s on 16 vCPUs (AMD EPYC).", "Our DFT code, RPA@r²SCAN dielectric matrix at one q-point with its ground state (8 atoms, 4 k-points, 973 empty bands, 150 eV screening cutoff): 29 s on 16 vCPUs (AMD EPYC).", "Our DFT code, DD-RSH-CAM single point (8 atoms, 75 k-points): 91 s on 16 vCPUs (AMD EPYC).", "Our DFT code, DD-RSH-CAM's screened stand-in single point with band energies (8 atoms, 75 k-points, bands at 1 k-point): 1.9 min on 16 vCPUs (AMD EPYC).", "Our DFT code, r²SCAN single point, 2 runs (8 atoms): 13 s (36 k-points) and 16 s (200 k-points) on 4 vCPUs.", "Our DFT code, r²SCAN single point with band energies, 3 runs (8 atoms): from 21 s (5×5×5 k-mesh, bands at 3 k-points) to 62 s (5×5×5 k-mesh, bands at 87 k-points) on 4 vCPUs (Intel Xeon), summing to 1.8 min.", "Our DFT code, HSE06 single point with band energies (8 atoms, 75 k-points, bands at 1 k-point): 65 s on 16 vCPUs (AMD EPYC).", "Our DFT code, HSE06 single point (8 atoms, 75 k-points): 52 s on 16 vCPUs (AMD EPYC).", "Our DFT code, r²SCAN DFPT Γ-point phonons, permittivity and Born charges with their ground state (8 atoms, 200 k-points, further k-points of its own for the field's response): 1.9 min on 16 vCPUs (AMD EPYC).", "pydefect, finite-size charge corrections, 12 runs: 2 to 3 s each on 4 vCPUs, summing to 29 s.", "Its runs, timed or not, include those on the perfect crystal, and the semilocal search for the defect's structures."]}}